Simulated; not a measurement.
{"formula": "C10H12AgN7O3", "space_group": "P-1", "property": "band gap", "method": {"name": "HSE06, without phonons or spin–orbit coupling, but for the values that name the coupling", "program": "dft", "known_error": "In our tests on 80 compounds of Cu or Ag, HSE06 missed the measured gap by 0.35 eV on average, and was usually too narrow."}, "notes": ["HSE06's band edges were sought on its k-mesh, at points where the ground state's bands lie at or near their edges, and where its own levels pointed to a narrower gap. So a place that symmetry doesn't fix is usually taken from those bands, and is only rough.", "Coordinates of k are in the reciprocal axes of the conventional cell."], "structure": {"cell": {"a": 8.719, "b": 9.079, "c": 9.661, "alpha": 69.99, "beta": 84.59, "gamma": 61.75}, "sites": [["Ag", "2i", 0.1706, 0.2229, 0.0902], ["C", "2i", 0.0785, 0.2442, 0.5354], ["C", "2i", 0.0752, 0.7683, 0.4383], ["C", "2i", 0.0794, 0.8012, 0.6612], ["C", "2i", 0.1508, 0.2248, 0.4051], ["C", "2i", 0.3224, 0.3524, 0.8053], ["C", "2i", 0.3416, 0.7853, 0.7485], ["C", "2i", 0.3774, 0.0657, 0.8499], ["C", "2i", 0.4204, 0.7677, 0.8905], ["C", "2i", 0.434, 0.3418, 0.6932], ["C", "2i", 0.4774, 0.8216, 0.3277], ["O", "2i", 0.0962, 0.7849, 0.0773], ["O", "2i", 0.1353, 0.5399, 0.0538], ["O", "2i", 0.2684, 0.5293, 0.2391], ["N", "2i", 0.0742, 0.2017, 0.3063], ["N", "2i", 0.1548, 0.7901, 0.5347], ["N", "2i", 0.1675, 0.6168, 0.1254], ["N", "2i", 0.1632, 0.8143, 0.7623], ["N", "2i", 0.2947, 0.2158, 0.8857], ["N", "2i", 0.3426, 0.9312, 0.9238], ["N", "2i", 0.4951, 0.0412, 0.7482], ["H", "2i", 0.1368, 0.7598, 0.3363], ["H", "2i", 0.1395, 0.2663, 0.6132], ["H", "2i", 0.1101, 0.8186, 0.8603], ["H", "2i", 0.2725, 0.2285, 0.376], ["H", "2i", 0.255, 0.4703, 0.8368], ["H", "2i", 0.2414, 0.955, 0.9887], ["H", "2i", 0.3466, 0.8947, 0.6576], ["H", "2i", 0.379, 0.8435, 0.4073], ["H", "2i", 0.4075, 0.6668, 0.9851], ["H", "2i", 0.4223, 0.6638, 0.7228], ["H", "2i", 0.4558, 0.4529, 0.6294], ["H", "2i", 0.4403, 0.2762, 0.1202]], "relaxed_in": "r²SCAN+rVV10", "starting_structure": "a measured one from the Crystallography Open Database"}, "values": {"band_gap_eV": 3.79, "gap_type": "indirect", "valence_top_at": "zone-boundary point k = (0.5, 0, −0.5)", "conduction_bottom_at": "zone-boundary point k = (0.5, 0.5, 0)", "least_direct_gap_eV": 3.82, "least_direct_gap_at": "near k = (0.33, 0.67, 0.33)", "band_gap_with_spin_orbit_eV": 3.77}, "ground_state": {"method": "r²SCAN+rVV10", "program": "dft", "energy_above_hull_meV_per_atom": 317, "band_gap_eV": 2.59, "magnetic_order": "none"}, "notes_on_the_results": {"notes": ["The gap with spin–orbit coupling is HSE06's, less the 0.02 eV that the coupling takes from the gap in r²SCAN on this structure.", "The remaining notes are on the crystal's structure and ground state.", "Its volume ends 6% smaller than in the measured structure from which it began. The calculation leaves out thermal and zero-point expansion."]}, "run_times": {"this_property": ["HSE06 single point with band energies (66 atoms, 18 k-points, bands at 7 k-points): 90 s on 32 vCPUs (Intel Xeon).", "r²SCAN single point, 2 runs (66 atoms): 14 s (18 k-points) and 32 s (64 k-points) on 16 vCPUs (Intel Xeon).", "r²SCAN single point with band energies, 3 runs (66 atoms, 18 k-points): from 18 s (bands at 15 k-points) to 64 s (bands at 96 k-points) on 16 vCPUs (Intel Xeon), summing to 1.8 min.", "r²SCAN+SOC single point with band energies (66 atoms, 18 k-points, with a search for the band edges over many further k-points): 90 s on 16 vCPUs (Intel Xeon).", "Together these used 1.9 vCPU-hours.", "Of these, the runs added for a study of the band edges with spin–orbit coupling (methods run: r²SCAN, r²SCAN+SOC) used 64 vCPU-minutes.", "A calculation may also rest on runs that weren't added for it."]}}